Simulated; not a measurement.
{"formula": "Tl3La3NpS8", "space_group": "R-3m", "property": "altermagnetism and spin splitting", "method": {"name": "r²SCAN+rVV10", "program": "dft", "known_error": "Its classing of a given order agreed with a second analysis for all 137 antiferromagnets in our tests, so it is as sure as the calculated order and structure."}, "notes": ["These values belong to the calculated collinear order, which may well not be the real one, and another order would have others.", "The values leave out spin–orbit coupling.", "The remaining notes are on the crystal's structure and ground state.", "A partly filled 5f shell has several states in r²SCAN, and a calculation can end in one that is up to 0.1 eV per atom above the lowest, with another gap and another ranking of the magnetic orders.", "The moments on neptunium are the spins alone, without the orbital moment, which opposes the spin and is usually as large or larger. The real moments on neptunium, and their order, may be quite different, or they may vanish.", "r²SCAN puts the filled 5f levels of neptunium too high and the empty ones too low, so the real gap may be much wider than r²SCAN's.", "With spin–orbit coupling a gap in r²SCAN+rVV10 is usually too narrow, so it needn't be nearer the real one than the gap without.", "r²SCAN+rVV10 can choose the wrong magnetic order, or give one to a crystal that really has none."], "caution": "The crystal's structure or ground state is in some doubt; see the notes after the results.", "values": {"is_altermagnet": false, "largest_spin_moment_within_a_sphere_μB": 2.94}, "structure": {"cell": {"a": 8.42, "c": 22.11}, "sites": [["Tl", "9d", 0.5, 0, 0.5], ["La", "9e", 0.5, 0, 0], ["Np", "3a", 0, 0, 0], ["S", "6c", 0, 0, 0.2641], ["S", "18h", 0.1568, 0.8432, 0.0662]], "relaxed_in": "r²SCAN+rVV10", "starting_structure": "a calculated one from the Alexandria database"}, "ground_state": {"method": "r²SCAN+rVV10", "program": "dft", "energy_above_hull_meV_per_atom": 64, "magnetic_order": "antiferromagnetic", "kind_of_order_is_decided_in_this_method": false}, "notes_on_the_results": {"notes": ["In the calculated order, spins are opposed in 2/3 of the Np–Np pairs at 8.42 Å and in 1/3 at 8.83 Å. The real crystal's pattern can be another.", "It isn't an altermagnet, since a translation takes one spin's atoms to the other's, which makes the two spins' bands the same at every k-point. None of the orders that were searched is one.", "The remaining notes are on the crystal's structure and ground state.", "The magnetic order is undecided, since the lowest states are too close to rank with confidence.", "The ground state's band edges weren't searched for again with spin–orbit coupling, so its gap with that may be too wide."]}}